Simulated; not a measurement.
{"formula": "NdCrOSe2", "space_group": "C2/m", "property": "phonon spectrum", "method": {"name": "harmonic phonons by finite displacements in r²SCAN", "program": "Our DFT code for the forces and phonopy 4.13 for the interpolation, with our own scripts for the force constants and sums", "known_error": "In our tests on crystals that r²SCAN makes magnetic metals, the highest optical frequency at Γ, without any longitudinal shift, was typically 4% from the measured one and at worst 19% (12 crystals), but it gave a stable ferromagnet (hcp Co) a large imaginary mode in two programs."}, "notes": ["The force constants are from frozen waves at 6 distinct wavevectors, on a superlattice that is at least 7 Å across.", "The electrons are smeared by 0.15 eV, which weakens any anomaly that comes from the Fermi surface.", "On a superlattice under 10 Å across the displacements may be off by 5% or more, since it has few of the long waves on which they rest.", "The sums over the modes are given whether or not the crystal survives to each temperature, and leave out anharmonicity, thermal expansion, the electrons' part and the spins' part.", "The sums also lack the part of the 4f electrons that are held in the core.", "The k-points can move a metal's low modes far: in our tests a denser mesh raised one by half in one metal, and made a large imaginary one real in another.", "An instability that the Fermi surface causes between the calculated wavevectors could be missed, as could a weak one to a uniform strain.", "The Debye temperature is that of a Debye spectrum with the same mean frequency, and can lie far from the usual one, which rests on the sound waves.", "The dispersion's lines are in the reciprocal axes of the conventional cell, and run from Γ up to the wave that doubles the primitive cell. A point with * is interpolated, which is least sure for the lowest branches, and can make a real mode imaginary. On a superlattice under 10 Å across, a low mode with * can be off by half or more, as one was in our test of HfVGe.", "Wavevectors q are in the reciprocal axes of the conventional cell.", "Our tests of these vibrations against measurement had no crystal with a partly filled 4f shell in the core.", "The remaining notes are on the crystal's structure and ground state.", "Nd is calculated as trivalent, with its 4f electrons held in the core, so their moment and levels are left out. Its PAW file is pslibrary's, regenerated with an added f projector that was set by agreement with VASP.", "r²SCAN can give a metal moments that are too large, or that the real one lacks, and can choose the wrong order."], "caution": "Some of these results are doubtful; see the notes after them.", "structure": {"cell": {"a": 11.726, "b": 3.841, "c": 8.253, "beta": 90.38}, "sites": [["Nd", "4i", 0.2291, 0, 0.3052], ["Cr", "2a", 0, 0, 0], ["Cr", "2d", 0, 0.5, 0.5], ["O", "4i", 0.3354, 0, 0.5574], ["Se", "4i", 0.0469, 0, 0.699], ["Se", "4i", 0.3597, 0, 0.9707]], "relaxed_in": "r²SCAN", "starting_structure": "a calculated one from the Open Quantum Materials Database"}, "values": {"has_imaginary_modes": false, "highest_frequency_cm-1": 521, "optical_frequencies_at_gamma_cm-1": [91, 92, 93, 107, 108, 115, 119, 134, 147, 154, 160, 170, 175, 192, 207, 229, 231, 247, 253, 261, 269, 371, 377, 383, 404, 463, 515], "frequencies_at_zone_boundary_cm-1": {"q = (0, 0, 1/2)": [46, 49, 58, 69, 89, 106, 109, 112, 113, 114, 130, 146, 158, 158, 163, 175, 192, 198, 236, 240, 255, 255, 258, 271, 371, 376, 391, 404, 485, 515], "q = (1, 0, 0)": [69, 71, 73, 78, 86, 111, 115, 118, 121, 123, 127, 152, 153, 155, 158, 166, 171, 202, 234, 236, 255, 256, 264, 274, 363, 377, 388, 414, 501, 502], "q = (1, 0, 1/2)": [74, 74, 86, 93, 94, 97, 104, 108, 126, 134, 138, 140, 157, 158, 159, 161, 176, 180, 237, 253, 255, 256, 261, 273, 363, 381, 389, 414, 498, 512], "q = (1/2, 1/2, 1/2)": [80, 91, 104, 108, 119, 127, 128, 134, 140, 143, 149, 151, 157, 170, 173, 177, 183, 190, 218, 239, 242, 248, 256, 271, 345, 361, 417, 427, 478, 496], "q = (1/2, 1/2, 0)": [84, 88, 108, 109, 117, 125, 130, 134, 139, 145, 148, 151, 159, 159, 176, 178, 181, 193, 219, 242, 250, 251, 253, 265, 345, 361, 416, 425, 477, 495]}, "dispersion_cm-1": {"(ζ, 0, 0)": {"ζ = 0": [0, 0, 0, 91, 92, 93, 107, 108, 115, 119, 134, 147, 154, 160, 170, 175, 192, 207, 229, 231, 247, 253, 261, 269, 371, 377, 383, 404, 463, 515], "ζ = 1/2*": [36, 42, 70, 90, 93, 96, 105, 109, 115, 122, 137, 150, 153, 159, 163, 167, 186, 203, 233, 234, 251, 255, 263, 271, 369, 369, 394, 410, 471, 516], "ζ = 1": [69, 71, 73, 78, 86, 111, 115, 118, 121, 123, 127, 152, 153, 155, 158, 166, 171, 202, 234, 236, 255, 256, 264, 274, 363, 377, 388, 414, 501, 502]}, "(0, ζ, 0)": {"ζ = 0": [0, 0, 0, 91, 92, 93, 107, 108, 115, 119, 134, 147, 154, 160, 170, 175, 192, 207, 229, 231, 247, 253, 261, 269, 371, 377, 383, 404, 463, 515], "ζ = 1/2*": [79, 93, 106, 112, 117, 125, 130, 136, 141, 141, 147, 152, 161, 164, 169, 178, 181, 194, 219, 242, 251, 251, 252, 265, 350, 356, 412, 435, 468, 499], "ζ = 1": [69, 71, 73, 78, 86, 111, 115, 118, 121, 123, 127, 152, 153, 155, 158, 166, 171, 202, 234, 236, 255, 256, 264, 274, 363, 377, 388, 414, 501, 502]}, "(0, 0, ζ)": {"ζ = 0": [0, 0, 0, 91, 92, 93, 107, 108, 115, 119, 134, 147, 154, 160, 170, 175, 192, 207, 229, 231, 247, 253, 261, 269, 371, 377, 383, 404, 463, 515], "ζ = 1/4*": [26, 29, 53, 75, 82, 103, 111, 113, 114, 120, 131, 144, 155, 156, 174, 175, 189, 200, 232, 244, 244, 254, 261, 270, 370, 376, 389, 404, 474, 515], "ζ = 1/2": [46, 49, 58, 69, 89, 106, 109, 112, 113, 114, 130, 146, 158, 158, 163, 175, 192, 198, 236, 240, 255, 255, 258, 271, 371, 376, 391, 404, 485, 515]}}, "density_of_states": {"bin_width_cm-1": 40, "percent_of_modes": [0, 5, 17, 23, 15, 4, 16, 0, 3, 5, 5, 3, 4, 0]}, "mean_frequency_cm-1": 214, "mean_frequency_by_element_cm-1": {"Nd": 123, "Cr": 232, "O": 404, "Se": 155}, "debye_temperature_of_the_mean_frequency_K": 410, "widest_gap_cm-1": 70, "branch_groups": [{"branches": 18, "range_cm-1": [0, 207], "kinetic_energy_percent": {"Se": 60, "Nd": 32}}, {"branches": 6, "range_cm-1": [218, 274], "kinetic_energy_percent": {"Cr": 72, "Se": 21}}, {"branches": 4, "range_cm-1": [344, 439], "kinetic_energy_percent": {"O": 93}}, {"branches": 2, "range_cm-1": [451, 521], "kinetic_energy_percent": {"O": 91}}], "zero_point_energy_meV_per_atom": 39.7, "vibrational_free_energy_meV_per_atom": {"50 K": 39, "100 K": 36, "200 K": 21, "298 K": -5, "600 K": -125, "1000 K": -343}, "vibrational_entropy_J_per_K_mol_atoms": {"50 K": 2.4, "100 K": 9.0, "200 K": 20.8, "298 K": 29.3, "600 K": 45.7, "1000 K": 58.3}, "isochoric_heat_capacity_J_per_K_mol_atoms": {"50 K": 5.7, "100 K": 13.4, "200 K": 20.1, "298 K": 22.4, "600 K": 24.3, "1000 K": 24.7}, "isochoric_specific_heat_at_298_K_J_per_g_K": 0.303, "mean_on_site_force_constant_N_per_m": {"Nd": 153, "Cr": 182, "O": 160, "Se": 122}, "rms_displacement_along_one_axis_at_298_K_Å": {"Nd": 0.074, "Cr": 0.071, "O": 0.077, "Se": 0.076}, "rms_displacement_along_one_axis_at_0_K_Å": {"Nd": 0.033, "Cr": 0.04, "O": 0.054, "Se": 0.039}, "rms_displacement_by_axis_at_298_K_Å": {"Nd": {"a": 0.081, "b": 0.066, "c": 0.074}, "Cr": {"a": 0.068, "b": 0.071, "c": 0.074}, "O": {"a": 0.073, "b": 0.078, "c": 0.081}, "Se": {"a": 0.079, "b": 0.073, "c": 0.075}}}, "ground_state": {"method": "r²SCAN", "program": "our DFT code", "energy_above_hull_meV_per_atom": 0, "magnetic_order_without_4f_moments": "antiferromagnetic", "kind_of_order_is_decided_in_this_method": false}, "notes_on_the_results": {"notes": ["The zone's boundary is listed only where a wave doubles the cell. The softest mode there has 55% of its kinetic energy on Nd, 28% on Se and 10% on Cr, and moves the atoms mostly along a.", "It's calculated as a metal, without LO–TO splitting, so if the real crystal has a gap, the top of each band of modes may be too low.", "The forces are those of its calculated antiferromagnetic order at 0 K.", "The remaining notes are on the crystal's structure and ground state.", "The magnetic order is undecided, since the lowest states are too close to rank with confidence.", "The ground state's bands, in r²SCAN, touch or overlap only slightly, and that functional can close a real gap."]}, "run_times": {"this_property": ["Our DFT code, r²SCAN single point, 90 runs (spin-polarised): from 50 s (20 atoms, 192 k-points) to 3.5 min (40 atoms, 96 k-points) on 16 vCPUs (AMD EPYC), summing to 3.6 h.", "phonopy, phonon spectrum and thermal properties from given force constants (10 atoms): 2 s on 4 vCPUs (AMD EPYC).", "phonopy, phonon density of states from given force constants (10 atoms): 2 s on 4 vCPUs (AMD EPYC).", "phonopy, phonon dispersion from given force constants (10 atoms): 2 s on 4 vCPUs (AMD EPYC).", "Together these used 58 vCPU-hours."]}}